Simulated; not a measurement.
{"formula": "Ni2SnGe", "space_group": "Pbcm", "property": "Mössbauer parameters", "of": {"nucleus": "119Sn"}, "method": {"name": "r²SCAN", "program": "dft", "known_error": "In our tests its isomer shifts missed 27 measured ones by 0.12 mm/s on average, and its splittings were typically a quarter off, and too large for tin(II)."}, "notes": ["The parameters are for atoms at rest. Velocities are for the γ ray of 23.87 keV. The splitting has the sign of eQVzz, for the excited level's tabulated quadrupole moment Q of −132 mb (Stone, IAEA, INDC(NDS)-0833, 2021).", "The isomer shift is against CaSnO₃ or SnO₂, from the density at the nucleus by a straight line that is fitted to the measured shifts of 27 sites. How well it ranks similar crystals hasn't been tested.", "Spin–orbit coupling is left out, which can move the gradients at and beside Sn. In our tests it moved some heavy elements' by next to nothing, and Bi's in Bi₂Se₃ by over half.", "Where the asymmetry is near 1, the signs and Vzz's axis say little."], "values": {"sites": {"Sn": {"isomer_shift_mm_per_s": 1.86, "quadrupole_splitting_mm_per_s": -0.69, "Vzz_1e21_V_per_m2": 7.43, "asymmetry": 0.9, "Vzz_axis": "along c"}}}, "structure": {"cell": {"a": 7.145, "b": 6.77, "c": 5.025}, "sites": [["Ni", "4c", 0.0915, 0.25, 0], ["Ni", "4c", 0.6591, 0.25, 0], ["Sn", "4d", 0.3754, 0.086, 0.25], ["Ge", "4d", 0.1253, 0.5534, 0.25]], "relaxed_in": "r²SCAN", "starting_structure": "a calculated one from the Alexandria database"}, "ground_state": {"method": "r²SCAN", "program": "dft", "energy_above_hull_meV_per_atom": 16, "magnetic_order": "none"}, "notes_on_the_results": {"notes": ["By Löwdin's projections, Sn's valence shell holds 1.51 s and 2.70 p electrons, of which the p orbital along the axis of Vzz holds 0.85 electrons, and the two across it 0.93 each on average. These counts move charge from anions to cations, so they compare only between sites with like neighbours, and to about 0.03 electron. In our tests an imbalance of under 0.2 electron followed the gradient poorly. In a few test crystals an s electron was worth about +3.6 mm/s of shift, and a p electron −0.4.", "The remaining notes are on the crystal's structure and ground state.", "The crystal's relaxation began in space group P2_1/c with 16 atoms in the primitive cell, and ended within 0.03 Å of the higher symmetry of space group Pbcm."]}, "run_times": {"this_property": ["r²SCAN single point with electric field gradients, 2 runs (16 atoms): 21 s (350 k-points) and 27 s (756 k-points) on 16 vCPUs (AMD EPYC).", "r²SCAN single point (16 atoms, 350 k-points): 31 s on 16 vCPUs (AMD EPYC).", "Together these used 21 vCPU-minutes."]}}